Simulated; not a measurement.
{"formula": "Nd3B2N4", "space_group": "Immm", "property": "plasma frequency and Fermi velocity", "method": {"name": "r²SCAN", "program": "Our DFT code and BoltzTraP2 26.3.1", "known_error": "In our tests on 28 metals, its plasma frequencies missed the measured ones by 13% in the median and were mostly too high, most of all in the magnets Fe and FeSn, at 1.7 and 2.6 times the measured."}, "notes": ["BoltzTraP2 interpolated the bands from 290 irreducible k-points. The sums over the Fermi surface are at 300 K, without spin–orbit coupling. The plasma frequency is Drude's, unscreened. All electrons are taken to have one mean free path λ, which isn't calculated. Correlations that make electrons heavier are left out.", "The remaining notes are on the crystal's structure and ground state.", "Nd is calculated as trivalent, with its 4f electrons held in the core, so their moment and levels are left out. Its PAW file is pslibrary's, regenerated with an added f projector that was set by agreement with VASP."], "values": {"plasma_frequency_eV": 2.86, "rms_fermi_velocity_1e5_m_per_s": 6.27, "resistivity_times_mean_free_path_1e-16_ohm_m2": 39.2, "lowest_plasma_frequency_eV": 2.04, "highest_plasma_frequency_eV": 3.21, "resistivity_times_mean_free_path_along_best_axis_1e-16_ohm_m2": 31.0, "resistivity_times_mean_free_path_along_worst_axis_1e-16_ohm_m2": 73.8}, "structure": {"cell": {"a": 3.543, "b": 6.297, "c": 10.836}, "sites": [["Nd", "2a", 0, 0, 0], ["Nd", "4j", 0.5, 0, 0.2982], ["B", "4h", 0, 0.1428, 0.5], ["N", "8l", 0, 0.2559, 0.3813]], "relaxed_in": "r²SCAN", "starting_structure": "a calculated one from the Materials Project"}, "ground_state": {"method": "r²SCAN", "program": "our DFT code", "energy_above_hull_meV_per_atom": 0, "magnetic_order_without_4f_moments": "none"}, "notes_on_the_results": {"notes": ["The plasma frequency is 3.21 eV along a, 3.17 along b and 2.04 along c, with a root mean square of 2.86.", "The resistivity times λ is 31.0 × 10⁻¹⁶ Ω m² along b, 32.6 along a and 73.8 along c, with a harmonic mean of 39.2."]}, "run_times": {"this_property": ["Our DFT code, r²SCAN single point with band energies (9 atoms, 432 k-points, bands at 112 k-points): 13 s on 4 vCPUs (AMD EPYC).", "Our DFT code, r²SCAN single point with band energies, 2 runs (9 atoms, 432 k-points): 8 s (bands at 320 k-points) and 9 s (bands at 290 k-points) on 16 vCPUs (AMD EPYC).", "BoltzTraP2, band interpolation and Boltzmann transport, 2 runs (9 atoms, 3 bands): 4 s (112 irreducible k-points) and 5 s (290 irreducible k-points) on 4 vCPUs (Intel Xeon).", "Together these used 6.0 vCPU-minutes."]}}